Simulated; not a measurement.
{"formula": "Mn3OF5", "space_group": "C2/m", "property": "magnetic ground state among collinear orders", "method": {"name": "r²SCAN+U (U = 1.7 eV on Mn)", "program": "dft", "known_error": "On oxides and halides with a U in our tests, it told rightly whether a magnet has a net moment or is an antiferromagnet in 158 of 184, missed measured ordered moments by 0.3 μB on average, and gave an order to 10 of 11 that really have none. Its competing phases and elements may have used one too. Put on one zero, their energies agreed within 0.13 meV per atom in nine of ten, but about one magnetic run in fifty ended in another state."}, "notes": ["The moments are spins alone, and a site's is that within a sphere whose radius is about 0.4 of its atom's shortest bond.", "A label such as Mn1 counts that element's sites, in the structure's order.", "In our tests on five chlorides and bromides, the gap in r²SCAN with a U was up to 1.5 eV too narrow. We have tested no fluoride, whose gap may be several eV too narrow."], "caution": "Some of these results are doubtful; see the notes after them.", "structure": {"cell": {"a": 9.264, "b": 7.018, "c": 7.426, "beta": 111.41}, "sites": [["Mn", "2a", 0, 0, 0], ["Mn", "2c", 0, 0, 0.5], ["Mn", "4i", 0.3406, 0, 0.8225], ["Mn", "4i", 0.3518, 0, 0.3452], ["O", "4i", 0.4358, 0, 0.6188], ["F", "4g", 0, 0.2958, 0], ["F", "4i", 0.1273, 0, 0.3107], ["F", "4i", 0.2508, 0, 0.0551], ["F", "8j", 0.162, 0.1923, 0.6813]], "relaxed_in": "r²SCAN+U (U = 1.7 eV on Mn)", "starting_structure": "a calculated one from the Materials Project"}, "values": {"magnetic_order": "antiferromagnetic", "kind_of_order_is_decided_in_this_method": true, "net_moment_μB_per_formula_unit": 0.0, "site_moments_μB": {"Mn1": [4.23, -4.23], "Mn2": [4.25, -4.25], "Mn3": [4.08, -4.08], "Mn4": [3.49, -3.49], "O": [0.07, -0.07], "F2": [0.05, -0.05], "F3": [0.04, -0.04]}, "list_of_orders": [{"order": "the ground state's order (spins opposed in none of the Mn4–Mn4 pairs at 2.87 Å, none of the Mn3–Mn3 pairs at 3.17 Å, none of the Mn2–Mn3 pairs at 3.20 Å, none of the Mn1–Mn4 pairs at 3.34 Å, all of the Mn2–Mn4 pairs at 3.79 Å, none at 3.83 Å, 2/3 of the Mn1–Mn3 pairs at 3.85 Å and all of the Mn3–Mn4 pairs at 3.93 Å)", "energy_meV_per_magnetic_atom": -12.6}, {"order": "spins opposed in none of the Mn4–Mn4 pairs at 2.87 Å, all of the Mn3–Mn3 pairs at 3.17 Å, none of the Mn2–Mn3 pairs at 3.20 Å, half of the Mn1–Mn4 pairs at 3.34 Å, all of the Mn2–Mn4 pairs at 3.79 Å, none at 3.83 Å, half of the Mn1–Mn3 pairs at 3.85 Å and all of the Mn3–Mn4 pairs at 3.93 Å", "energy_meV_per_magnetic_atom": -9.5}, {"order": "spins opposed in none of the Mn4–Mn4 pairs at 2.87 Å, none of the Mn3–Mn3 pairs at 3.17 Å, none of the Mn2–Mn3 pairs at 3.20 Å, all of the Mn1–Mn4 pairs at 3.34 Å, all of the Mn2–Mn4 pairs at 3.79 Å, none at 3.83 Å, 1/3 of the Mn1–Mn3 pairs at 3.85 Å and all of the Mn3–Mn4 pairs at 3.93 Å", "energy_meV_per_magnetic_atom": -8.9}, {"order": "spins opposed in all of the Mn4–Mn4 pairs at 2.87 Å, all of the Mn3–Mn3 pairs at 3.17 Å, half of the Mn2–Mn3 pairs at 3.20 Å, half of the Mn1–Mn4 pairs at 3.34 Å, half of the Mn2–Mn4 pairs at 3.79 Å, half at 3.83 Å, half of the Mn1–Mn3 pairs at 3.85 Å and all of the Mn3–Mn4 pairs at 3.93 Å", "energy_meV_per_magnetic_atom": -3.7}, {"order": "parallel spins", "energy_meV_per_magnetic_atom": 0}]}, "ground_state": {"method": "r²SCAN+U", "program": "dft", "energy_above_hull_meV_per_atom": 21}, "notes_on_the_results": {"notes": ["By their coarse meshes of k-points, the list's energies can be several meV off.", "Spins are parallel out to 3.71 Å, and opposed in all of the Mn2–Mn4 pairs at 3.79 Å and in none at 3.83 Å. The spins form alternating (010) layers, 3.5 Å apart.", "This is the lowest state found from 37 collinear starts. The list's distances and energies, per Mn, are from rougher runs with fewer k-points, on the structure relaxed from parallel spins. With the two compared states relaxed and with the full k-points, this state lies 12.9 meV per Mn below parallel spins. The list leaves out further states, from −7.9 up.", "The electrons with a U may settle in several states, and this is the lowest that a search found in this cell."]}}